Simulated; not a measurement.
{"formula": "AuCrF6", "space_group": "R-3", "property": "lattice thermal conductivity", "of": {"temperature_K": 300}, "method": {"name": "the phonons' Boltzmann equation with three-phonon, four-phonon and isotope scattering but none by spins, and wave-like tunnelling between branches, on forces from r²SCAN+U", "program": "The DFT code, phono3py 4.13 and FourPhonon 1.3, with our own scripts for the force constants", "known_error": "In our test of r²SCAN near 300 K on 44 crystals that are bonded in three dimensions, it lay typically 13% above single crystals' measured values and 50% above polycrystals', and one in ten was off by a factor of 2. None of those was a metal or a magnet, or held hydrogen."}, "notes": ["The crystal is taken as perfectly ordered, and any mixing of its elements on one kind of site, as in a solid solution, would usually lower the conductivity, and greatly if their masses differ widely.", "The conductivity is a mean over directions, for the perfect lattice as it is at 0 K, whether or not that survives to this temperature.", "The force constants were fitted to the forces in 164 randomly displaced supercells, with Born charges found by perturbation theory with PBEsol+U, on the crystal as relaxed in that, with a U of 2.5 eV on Au and 2.8 eV on Cr.", "The forces are those of the ferrimagnetic state that was calculated, at 0 K. Heat that the spins carry is left out, and so is their scattering of phonons. That scattering would lower the lattice's part, above all where the spins are disordered. In our test at 300 K, MnF₂, MnO and MnTe, and NiO and Fe₂O₃ with a U, came out at 0.7 to 1.4 times their measured conductivities, but Cr₂O₃ at 3.4 times.", "The strongest bonds set the cubic forces' share, which says little of a loosely held atom.", "The carriers' medians are weighted by the heat that each mode carries, and that of the free path needn't be the product of the other two. These medians follow whichever modes still carry the heat, so more scattering can raise them.", "Branches are counted from the lowest at each wavevector.", "The phonons' mesh has 1,089 wavevectors, and a listed mode's share of the heat is that of all its equivalent wavevectors together. The modes nearest Γ also stand for the longer waves that the mesh misses, so their shares, and those of the lowest frequencies, depend on the mesh.", "Tunnelling between branches is in the conductivity, and is left out of the shares of the heat and of the medians.", "The heat capacity and the diffusivity too are the vibrations' alone.", "Wavevectors q are in the reciprocal axes of the conventional cell.", "The values leave out spin–orbit coupling.", "The remaining notes are on the crystal's structure and ground state.", "r²SCAN+U can choose the wrong magnetic order, or give one to a crystal that really has none."], "caution": "The crystal's structure or ground state is in some doubt; see the notes after the results.", "structure": {"cell": {"a": 4.986, "c": 13.943}, "sites": [["Cr", "3a", 0, 0, 0], ["Au", "3b", 0, 0, 0.5], ["F", "18f", 0.0271, 0.3546, 0.745]], "relaxed_in": "r²SCAN+U (U = 1 eV on Cr)", "starting_structure": "a guess, made by putting other elements into a structure that a learned potential had relaxed, and scaling its cell"}, "values": {"conductivity_W_per_m_K": 8.7, "conductivity_by_axis_W_per_m_K": {"a": 7.8, "b": 7.8, "c": 10}, "isotopically_pure_conductivity_W_per_m_K": 8.7, "conductivity_in_100_nm_grains_W_per_m_K": 5.6, "conductivity_by_axis_within_one_100_nm_grain_W_per_m_K": {"a": 5.0, "b": 5.0, "c": 6.7}, "frequency_below_which_heat_is_carried_in_100_nm_grains_cm-1": {"50%": 58, "90%": 127}, "percent_of_heat_by_the_lowest_three_branches_in_100_nm_grains": 89, "lattice_thermal_diffusivity_mm2_per_s": 3.1, "isochoric_heat_capacity_MJ_per_m3_K": 2.78, "heat_carriers": {"median_free_path_nm": 47, "median_speed_km_per_s": 3.1, "median_lifetime_ps": 15, "percent_of_heat_capacity_that_carries_half_the_heat": 1.2}, "frequency_below_which_heat_is_carried_cm-1": {"50%": 46, "90%": 89}, "percent_of_heat_by_frequency_cm-1": {"0 to 20": 15, "20 to 40": 27, "40 to 60": 25, "60 to 80": 18, "80 to 100": 7, "100 to 120": 1, "120 to 140": 1, "140 to 160": 1, "over 160": 4}, "percent_of_heat_by_branch": {"1": 40, "2": 34, "3": 19, "4": 1, "5": 1, "6": 1, "7 to 24": 5}, "modes_that_carry_the_most_heat": [{"branch": 1, "at": "q = (1/11, 0, 0)", "equivalent_wavevectors": 6, "frequency_cm-1": 14, "speed_km_per_s": 3.5, "lifetime_ps": 120, "percent_of_heat": 6.3}, {"branch": 2, "at": "q = (1/11, 0, 0)", "equivalent_wavevectors": 6, "frequency_cm-1": 19, "speed_km_per_s": 4.2, "lifetime_ps": 62, "percent_of_heat": 4.9}, {"branch": 3, "at": "q = (1/11, 0, 0)", "equivalent_wavevectors": 6, "frequency_cm-1": 27, "speed_km_per_s": 4.6, "lifetime_ps": 38, "percent_of_heat": 3.6}, {"branch": 2, "at": "q = (0, 1/11, 1/3)", "equivalent_wavevectors": 6, "frequency_cm-1": 23, "speed_km_per_s": 3.2, "lifetime_ps": 51, "percent_of_heat": 2.4}, {"branch": 1, "at": "q = (0, 1/11, 1/3)", "equivalent_wavevectors": 6, "frequency_cm-1": 18, "speed_km_per_s": 2.2, "lifetime_ps": 76, "percent_of_heat": 1.7}, {"branch": 1, "at": "q = (2/11, 0, 0)", "equivalent_wavevectors": 6, "frequency_cm-1": 28, "speed_km_per_s": 3.4, "lifetime_ps": 38, "percent_of_heat": 1.4}, {"branch": 3, "at": "q = (1/11, 0, 1/3)", "equivalent_wavevectors": 6, "frequency_cm-1": 42, "speed_km_per_s": 4.2, "lifetime_ps": 18, "percent_of_heat": 1.4}, {"branch": 2, "at": "q = (1/11, 0, 1/3)", "equivalent_wavevectors": 6, "frequency_cm-1": 35, "speed_km_per_s": 3.9, "lifetime_ps": 21, "percent_of_heat": 1.4}], "heat_capacity_weighted_anharmonic_linewidth_percent_of_frequency": 3.0, "cubic_forces_at_classical_thermal_displacements_percent_of_harmonic": 21, "four_phonon_percent_of_heat_carrying_phonons_scattering": 9, "tunnelling_percent_of_conductivity": 4}, "ground_state": {"method": "r²SCAN+U", "program": "dft", "energy_above_hull_meV_per_atom": 80, "magnetic_order": "ferrimagnetic"}, "notes_on_the_results": {"notes": ["The conductivity would be 10% higher without four-phonon scattering, and unchanged in the relaxation-time approximation.", "Our own correction for the longest sound waves, which phono3py's mesh samples poorly, gives 11% of the conductivity.", "The grains' walls are taken to scatter every phonon. The conductivity in grains includes 0.31 W/(m K) of tunnelling, which was calculated again with the walls' scattering added to the modes' widths. The values by axis within one grain include tunnelling.", "Tunnelling isn't calculated again for the mean values without four-phonon scattering and with one isotope of each element, but is held at 0.32 W/(m K).", "By the fitted force constants, the lowest optical mode at Γ is 148 cm⁻¹, with 100% of its kinetic energy on F; and the lowest mode of the waves that double the cell, at q = (0, 1/2, 1), is 64 cm⁻¹, with 68% of its kinetic energy on Au, 20% on F and 12% on Cr. A mode can be low because its atoms are heavy, so these shares needn't show which atom is held most loosely.", "A separate calculation of its harmonic spectrum, by frozen waves, found no imaginary mode at its own wavevectors.", "The remaining notes are on the crystal's structure and ground state.", "The crystal has moments on Au, which has no U, and in our tests on such compounds the gap in r²SCAN+U was typically a third of HSE06's."]}, "run_times": {"this_property": ["Drawing of randomly displaced supercells: 2 s on 4 vCPUs (AMD EPYC).", "r²SCAN+U single point, 158 runs (spin-polarised): from 9 s (40 atoms, 12 k-points) to 57 s (40 atoms, 50 k-points) on 16 vCPUs, summing to 43 min.", "r²SCAN+U single point, 16 runs (24 atoms, 18 k-points, spin-polarised): 20 to 26 s each on 4 vCPUs (AMD EPYC), summing to 6.3 min.", "PBEsol+U single point, 3 runs (8 atoms, spin-polarised): from 6 s (98 k-points) to 17 s (8×8×8 k-mesh) on 4 vCPUs (AMD EPYC), summing to 38 s.", "PBEsol+U relaxation (8 atoms, 6×6×6 k-mesh, spin-polarised, 8 steps): 19 s on 4 vCPUs (AMD EPYC).", "PBEsol+U single point with band energies (8 atoms, 432 k-points, bands at 248 k-points, spin-polarised): 10 s on 16 vCPUs (AMD EPYC).", "PBEsol+U single point with band energies (8 atoms, 432 k-points, bands at 53 k-points, spin-polarised): 18 s on 4 vCPUs (AMD EPYC).", "PBEsol+U DFPT permittivity and Born charges with their ground state (8 atoms, 6×6×6 k-mesh, further k-points of its own for the field's response, spin-polarised): 32 s on 16 vCPUs (AMD EPYC).", "phono3py and FourPhonon, phonon Boltzmann transport with three-phonon scattering and randomly sampled four-phonon processes, after a fit of force constants to given forces (8 atoms, 1,089 three-phonon q-points): 2.5 min on 16 vCPUs (Intel Xeon).", "Together these used 13 vCPU-hours."]}}